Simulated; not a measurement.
{"formula": "MnSb4O12", "space_group": "P1", "property": "band gap", "method": {"name": "HSE06, without phonons or spin–orbit coupling, but for the values that name the coupling", "program": "dft", "known_error": "In our tests on 44 magnetic insulators of 3d metals, HSE06 missed the measured gap, mostly an edge of absorption, by 0.7 eV on average, and was usually too wide."}, "notes": ["Excitations within a partly filled d shell can absorb light far below this gap.", "That is with the moments along c, and is only an estimate, since a magnet's band edges may be other states in the two methods.", "The remaining notes are on the crystal's structure and ground state.", "r²SCAN+U can choose the wrong magnetic order, or give one to a crystal that really has none."], "values": {"band_gap_eV": 2.99, "gap_type": null, "least_direct_gap_eV": null, "band_gap_with_spin_orbit_eV": 2.99, "sizes_of_the_largest_moments_within_atomic_spheres_μB": {"Mn": 2.58}}, "structure": {"cell": {"a": 4.995, "b": 5.426, "c": 7.442, "alpha": 95.66, "beta": 90.75, "gamma": 90.9}, "sites": [["Mn", "1a", -0.0003, 0.0006, 0.0001], ["Sb", "1a", 0.0006, 0.3882, 0.3203], ["Sb", "1a", 0.4939, 0.8562, 0.7846], ["Sb", "1a", 0.5072, 0.8647, 0.3096], ["Sb", "1a", 0.9879, 0.3901, 0.789], ["O", "1a", 0.1522, 0.379, 0.562], ["O", "1a", 0.1692, 0.7032, 0.8907], ["O", "1a", 0.1744, 0.05, 0.2238], ["O", "1a", 0.285, 0.1589, 0.8849], ["O", "1a", 0.3128, 0.5575, 0.2323], ["O", "1a", 0.3544, 0.8856, 0.5512], ["O", "1a", 0.6519, 0.5333, 0.7379], ["O", "1a", 0.661, 0.8595, 0.0447], ["O", "1a", 0.6871, 0.185, 0.3682], ["O", "1a", 0.8226, 0.6941, 0.3755], ["O", "1a", 0.8353, 0.0385, 0.7666], ["O", "1a", 0.8841, 0.3243, 0.047]], "relaxed_in": "r²SCAN+U (U = 1.7 eV on Mn)", "starting_structure": "a calculated one from the Materials Project"}, "ground_state": {"method": "r²SCAN+U", "program": "dft", "energy_above_hull_meV_per_atom": 50, "band_gap_eV": 1.92, "band_gap_with_spin_orbit_eV": 1.92, "magnetic_order": "antiferromagnetic"}, "notes_on_the_results": {"notes": ["Whether the gap is direct is left open, since the calculated cell, of 34 atoms, is nearly 4 copies of a smaller one, whose bands it folds together.", "Spin–orbit coupling doesn't change the gap in r²SCAN+U on this structure, and so is taken not to change HSE06's."]}, "run_times": {"this_property": ["HSE06 single point with band energies (34 atoms, 3×3×3 k-mesh, bands at 9 k-points, spin-polarised): 4.0 min on 16 vCPUs (AMD EPYC)."]}}